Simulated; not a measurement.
{"formula": "La2Pt4AgSn3", "space_group": "P-4m2", "property": "orbital make-up of the electronic states", "method": {"name": "r²SCAN, with Löwdin's projections of the states", "program": "our DFT code", "known_error": "In our tests on 61 crystals, our DFT code and VASP agreed within 0.05 eV on a centre and 1 point on a share nine times in ten, but another choice of orbitals often changes a share by 10 to 60% of itself, and typically moves a centre by 0.1 eV, or by 0.3 for an early metal's d and 0.7 for a metal's p."}, "notes": ["Our DFT code projects the states on free atoms' orbitals, made orthogonal by Löwdin's method, and our own script averages over energy, so counts and shares are approximate.", "A shell's centre is the mean energy of the middle 80% of its filled states, over all its element's atoms, and its marks are the means around their 10% and 90% points. Its count includes its share of the bonds, so a formally empty shell has one too.", "Energies are from the Fermi level, and states are counted down to −12 eV, or −17 for La 5d, Sn 5s and Sn 5p. A shell may have gaps between its marks, so its centre is a mean and needn't be a level. Weight in a distant band can pull a mark far out, and the centre too.", "Densities of states are of both spins, and are converged to about 5%, except beside narrow peaks and in dips. Those at the Fermi level are averaged over about 0.1 eV, so beside a steep edge they take in its tail.", "The rest of the states lies in shells that aren't named, such as most elements' outer s, or in no orbital, as between the atoms. Most metals' empty p shells aren't projected on, so their neighbours' counts and shares take in part of that weight.", "The d shell of La is wide enough to take in part of the neighbours' states, so its weight in the filled states and at the Fermi level can be too high.", "The f shell of La is empty in the free atom, so its count is mixed in from other states, and its weight in the filled states and at the Fermi level depends much on the projection.", "These states are calculated without spin–orbit coupling, which would split Pt 5d and Sn 5p."], "structure": {"cell": {"a": 4.551, "c": 10.817}, "sites": [["La", "2g", 0, 0.5, 0.254], ["Pt", "1a", 0, 0, 0], ["Pt", "1b", 0.5, 0.5, 0], ["Pt", "2g", 0, 0.5, 0.6351], ["Ag", "1c", 0.5, 0.5, 0.5], ["Sn", "1d", 0, 0, 0.5], ["Sn", "2g", 0, 0.5, 0.8731]], "relaxed_in": "r²SCAN", "starting_structure": "a calculated one from the Alexandria database"}, "values": {"filled_shells": {"La 5d": {"electrons_per_atom": 2.0, "centre_eV": -2.47, "lower_mark_eV": -6.8, "upper_mark_eV": -0.2}, "La 4f": {"electrons_per_atom": 0.2, "centre_eV": -1.84, "lower_mark_eV": -4.7, "upper_mark_eV": -0.2}, "Pt 5d": {"electrons_per_atom": 9.1, "centre_eV": -3.3, "lower_mark_eV": -5.0, "upper_mark_eV": -1.8}, "Ag 4d": {"electrons_per_atom": 9.8, "centre_eV": -4.77, "lower_mark_eV": -5.5, "upper_mark_eV": -2.5}, "Sn 5s": {"electrons_per_atom": 1.4, "centre_eV": -7.96, "lower_mark_eV": -9.4, "upper_mark_eV": -2.3}, "Sn 5p": {"electrons_per_atom": 2.8, "centre_eV": -3.32, "lower_mark_eV": -5.7, "upper_mark_eV": -0.5}}, "states_at_the_fermi_level_per_eV_per_atom": 0.51, "mean_states_per_eV_per_atom_in_ranges_from_the_fermi_level": {"−1.5 to 0 eV": 0.51, "−0.3 to 0 eV": 0.61, "0 to 0.3 eV": 0.44, "0 to 1.5 eV": 0.48}, "shares_at_the_fermi_level_percent": {"Sn 5p": 30, "La 5d": 29, "Pt 5d": 24, "La 4f": 3, "Sn 5s": 2, "Ag 4d": 1, "the rest": 10}, "states_at_the_fermi_level_per_eV_per_atom_of_its_element": {"La 5d": 0.74, "La 4f": 0.088, "Pt 5d": 0.3, "Ag 4d": 0.075, "Sn 5s": 0.036, "Sn 5p": 0.51}}, "ground_state": {"method": "r²SCAN", "program": "our DFT code", "energy_above_hull_meV_per_atom": 56, "magnetic_order": "none"}, "notes_on_the_results": {"notes": ["Within 1.5 eV of the Fermi level the density of states, per eV and atom and averaged over about 0.1 eV, is highest (0.67) at −0.60 eV. Within 1.5 eV of the Fermi level it is lowest (0.35) at −1.35 eV."]}, "run_times": {"this_property": ["Our DFT code, r²SCAN single point with density of states (10 atoms, 256 k-points, 1,350-point k-mesh for the density of states): 48 s on 16 vCPUs (AMD EPYC)."]}}